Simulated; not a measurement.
{"formula": "Li4FeVTe2O12", "space_group": "P1", "property": "electric field gradients and quadrupole couplings", "method": {"name": "r²SCAN+U (U = 2.5 eV on Fe and 1 eV on V)", "program": "dft", "known_error": "In our tests on 74 crystals, none a known magnet or with a U, 83 quadrupole couplings lay typically 10% from the measured ones, but small ones can be far off, and in four salts with nearly degenerate d orbitals Fe's Mössbauer splittings were mostly 1.6 to 3 times too large."}, "notes": ["The gradients are for atoms at rest. Vzz is the tensor's principal value of largest size. A coupling is the size of eQVzz/h, for the isotope's tabulated quadrupole moment Q (Stone, IAEA, INDC(NDS)-0833, 2021). A site's number counts its element's sites in the structure's order.", "Spin–orbit coupling is left out, which can move the gradients at and beside Te. In our tests it moved some heavy elements' by next to nothing, and Bi's in Bi₂Se₃ by over half.", "The gradients are those of the magnetic state, whose order, uneven filling of the orbitals or slight distortion can give a site a gradient or an asymmetry that the structure's symmetry forbids. Where it makes a site's atoms differ, the largest is given. An NQR line leaves out the hyperfine field of that order, which would split it.", "The remaining notes are on the crystal's structure and ground state.", "In our tests on oxides, the gap in r²SCAN with a U missed measured ones by 0.5 eV on average, and was about as often too wide as too narrow.", "r²SCAN+U can choose the wrong magnetic order, or give one to a crystal that really has none."], "caution": "Some of these results are doubtful; see the notes after them.", "values": {"sites": {"Li1": {"Vzz_1e21_V_per_m2": 0.124, "asymmetry": 0.48, "isotope": "7Li", "quadrupole_coupling_size_MHz": 0.12, "highest_NQR_line_MHz": 0.062}, "Li2": {"Vzz_1e21_V_per_m2": -0.073, "asymmetry": 0.88, "isotope": "7Li", "quadrupole_coupling_size_MHz": 0.071, "highest_NQR_line_MHz": 0.04}, "Li3": {"Vzz_1e21_V_per_m2": -0.092, "asymmetry": 0.43, "isotope": "7Li", "quadrupole_coupling_size_MHz": 0.089, "highest_NQR_line_MHz": 0.046}, "Li4": {"Vzz_1e21_V_per_m2": 0.155, "asymmetry": 0.27, "isotope": "7Li", "quadrupole_coupling_size_MHz": 0.15, "highest_NQR_line_MHz": 0.076}, "Fe": {"Vzz_1e21_V_per_m2": 3.09, "asymmetry": 0.06}, "V": {"Vzz_1e21_V_per_m2": -2.53, "asymmetry": 0.42, "Vzz_axis": "towards a neighbouring O", "isotope": "51V", "quadrupole_coupling_size_MHz": 3.18, "highest_NQR_line_MHz": 0.668}, "Te1": {"Vzz_1e21_V_per_m2": 14.9, "asymmetry": 0.03}, "Te2": {"Vzz_1e21_V_per_m2": -14.8, "asymmetry": 0.27}, "O1": {"Vzz_1e21_V_per_m2": 12.4, "asymmetry": 0.22, "isotope": "17O", "quadrupole_coupling_size_MHz": 7.68, "highest_NQR_line_MHz": 2.28}, "O2": {"Vzz_1e21_V_per_m2": 12.9, "asymmetry": 0.27, "isotope": "17O", "quadrupole_coupling_size_MHz": 8.01, "highest_NQR_line_MHz": 2.37}, "O3": {"Vzz_1e21_V_per_m2": 13.4, "asymmetry": 0.29, "isotope": "17O", "quadrupole_coupling_size_MHz": 8.27, "highest_NQR_line_MHz": 2.44}, "O4": {"Vzz_1e21_V_per_m2": 12.3, "asymmetry": 0.2, "isotope": "17O", "quadrupole_coupling_size_MHz": 7.63, "highest_NQR_line_MHz": 2.27}, "O5": {"Vzz_1e21_V_per_m2": 8.36, "asymmetry": 0.06, "isotope": "17O", "quadrupole_coupling_size_MHz": 5.17, "highest_NQR_line_MHz": 1.55}, "O6": {"Vzz_1e21_V_per_m2": 13.7, "asymmetry": 0.15, "isotope": "17O", "quadrupole_coupling_size_MHz": 8.46, "highest_NQR_line_MHz": 2.53}, "O7": {"Vzz_1e21_V_per_m2": 14.4, "asymmetry": 0.12, "isotope": "17O", "quadrupole_coupling_size_MHz": 8.94, "highest_NQR_line_MHz": 2.67}, "O8": {"Vzz_1e21_V_per_m2": 13.4, "asymmetry": 0.14, "isotope": "17O", "quadrupole_coupling_size_MHz": 8.31, "highest_NQR_line_MHz": 2.48}, "O9": {"Vzz_1e21_V_per_m2": 13.0, "asymmetry": 0.17, "isotope": "17O", "quadrupole_coupling_size_MHz": 8.06, "highest_NQR_line_MHz": 2.41}, "O10": {"Vzz_1e21_V_per_m2": 8.83, "asymmetry": 0.26, "isotope": "17O", "quadrupole_coupling_size_MHz": 5.47, "highest_NQR_line_MHz": 1.62}, "O11": {"Vzz_1e21_V_per_m2": 12.4, "asymmetry": 0.25, "isotope": "17O", "quadrupole_coupling_size_MHz": 7.68, "highest_NQR_line_MHz": 2.28}, "O12": {"Vzz_1e21_V_per_m2": 6.03, "asymmetry": 0.35, "isotope": "17O", "quadrupole_coupling_size_MHz": 3.74, "highest_NQR_line_MHz": 1.1}}}, "structure": {"cell": {"a": 5.028, "b": 5.317, "c": 7.372, "alpha": 94.23, "beta": 90.1, "gamma": 90.23}, "sites": [["Li", "1a", 0, 0, 0], ["Li", "1a", 0.0001, 0.9767, 0.496], ["Li", "1a", 0.4942, 0.4701, 0.011], ["Li", "1a", 0.5028, 0.4959, 0.4818], ["Fe", "1a", 0.4993, 0.0553, 0.211], ["V", "1a", -0.0007, 0.5467, 0.7207], ["Te", "1a", 0.0076, 0.5669, 0.2177], ["Te", "1a", 0.4953, 0.0535, 0.7059], ["O", "1a", 0.13, 0.5908, 0.4607], ["O", "1a", 0.1726, 0.8918, 0.7619], ["O", "1a", 0.1889, 0.2723, 0.1329], ["O", "1a", 0.2982, 0.755, 0.1287], ["O", "1a", 0.3019, 0.3937, 0.7632], ["O", "1a", 0.3739, 0.0987, 0.4675], ["O", "1a", 0.6256, 0.0943, 0.9432], ["O", "1a", 0.6843, 0.3992, 0.2537], ["O", "1a", 0.6968, 0.768, 0.6277], ["O", "1a", 0.8062, 0.279, 0.6371], ["O", "1a", 0.8336, 0.8859, 0.2526], ["O", "1a", 0.8751, 0.5793, 0.9383]], "relaxed_in": "r²SCAN+U (U = 2.5 eV on Fe and 1 eV on V)", "starting_structure": "a calculated one from the Alexandria database"}, "ground_state": {"method": "r²SCAN+U", "program": "dft", "energy_above_hull_meV_per_atom": 47, "magnetic_order": "antiferromagnetic"}, "notes_on_the_results": {"notes": ["By Löwdin's projections, V's d orbitals hold 3.10 electrons, and dxy + dx²−y² − (dxz + dyz)/2 − dz² is −0.07, with z along the axis of Vzz. These counts move charge from anions to cations, so they compare only between sites with like neighbours, and to about 0.03 electron. A positive imbalance makes Vzz more positive, but uneven p orbitals, which aren't counted, often outweigh it.", "Where the asymmetry is near 1, Vzz's sign and axis say little."]}, "run_times": {"this_property": ["r²SCAN+U single point with electric field gradients (40 atoms, 96 k-points, spin-polarised): 3.4 min on 16 vCPUs (Intel Xeon).", "r²SCAN+U single point (40 atoms, 96 k-points, spin-polarised): 3.6 min on 16 vCPUs (Intel Xeon).", "Together these used 1.9 vCPU-hours."]}}